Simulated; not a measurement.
{"formula": "Cu2PO4", "space_group": "P-1", "property": "Bader charges", "method": {"name": "r²SCAN, with Bader's analysis of the density", "program": "our DFT code", "known_error": "In our tests on over 100 crystals, our DFT code's and VASP's mean charges of an element differed by 0.01 e in the median, and by about 0.3 e at most, in perchlorates, where our DFT code's match a calculation with all the electrons."}, "notes": ["Sites are numbered by element in the order of the structure's list, and are given only where an element's atoms differ by 0.05 e or more.", "A Bader charge is not an oxidation state: in a salt it's usually smaller, and in an alloy it also counts how the atoms share the space.", "Our own script averages the atoms' charges, and gives any maximum of the density on a bond between two like atoms of a non-metal or metalloid to those atoms.", "Electrons between the atoms, as in an electride, count as an atom's unless the density has a maximum there.", "The remaining notes are on the crystal's structure and ground state.", "r²SCAN binds monovalent Cu in oxides too weakly against divalent Cu and the metal, by about 0.1 eV for each Cu atom in our test against measurement. So it makes Cu₂O unstable against CuO and Cu, though the real one is stable.", "Without a U, r²SCAN can turn an insulating oxide or halide with moments into a metal.", "r²SCAN can give a metal moments that are too large, or that the real one lacks, and can choose the wrong order."], "values": {"mean_charges_e": {"Cu": 0.99, "P": 3.87, "O": -1.46}, "charges_of_unlike_sites_e": {"Cu1": 1.19, "Cu2": 1.26, "Cu3": 0.74, "Cu4": 0.78, "O1": -1.5, "O2": -1.45, "O3": -1.44, "O4": -1.44, "O5": -1.47, "O6": -1.45, "O7": -1.48, "O8": -1.48}, "mean_basin_volumes_Å3": {"Cu": 12.6, "P": 2.8, "O": 13.4}}, "structure": {"cell": {"a": 5.999, "b": 6.2, "c": 9.27, "alpha": 74.13, "beta": 84.31, "gamma": 79.59}, "sites": [["Cu", "2i", 0.026, 0.1162, 0.2286], ["Cu", "2i", 0.192, 0.3272, 0.4709], ["Cu", "2i", 0.4356, 0.1856, 0.8485], ["Cu", "2i", 0.4515, 0.6164, 0.8666], ["P", "2i", 0.1209, 0.6989, 0.1164], ["P", "2i", 0.2901, 0.805, 0.5019], ["O", "2i", 0.1245, 0.2561, 0.8305], ["O", "2i", 0.1337, 0.6453, 0.4783], ["O", "2i", 0.151, 0.7132, 0.9452], ["O", "2i", 0.1947, 0.0495, 0.4091], ["O", "2i", 0.2416, 0.4608, 0.1996], ["O", "2i", 0.245, 0.885, 0.1451], ["O", "2i", 0.2783, 0.8024, 0.6685], ["O", "2i", 0.4731, 0.2619, 0.5614]], "relaxed_in": "r²SCAN", "starting_structure": "a calculated one from the Materials Project"}, "ground_state": {"method": "r²SCAN", "program": "our DFT code", "energy_above_hull_meV_per_atom": 24, "magnetic_order": "ferrimagnetic", "kind_of_order_is_decided_in_this_method": false}, "notes_on_the_results": {"notes": ["The remaining notes are on the crystal's structure and ground state.", "The ground state's Fermi level lies about 0.8 eV below a gap of about 0.9 eV, with 4 holes between them for every 28 atoms."]}, "run_times": {"this_property": ["Our DFT code, r²SCAN single point with Bader charges (28 atoms, 320 k-points, spin-polarised): 3.6 min on 16 vCPUs (AMD EPYC)."]}}